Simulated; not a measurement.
{"formula": "SrRuSn4", "space_group": "I4/mcm", "property": "Mössbauer parameters", "of": {"nucleus": "119Sn"}, "method": {"name": "r²SCAN", "program": "dft", "known_error": "In our tests its isomer shifts missed 27 measured ones by 0.12 mm/s on average, and its splittings were typically a quarter off, and too large for tin(II)."}, "notes": ["The parameters are for atoms at rest. Velocities are for the γ ray of 23.87 keV. The splitting has the sign of eQVzz, for the excited level's tabulated quadrupole moment Q of −132 mb (Stone, IAEA, INDC(NDS)-0833, 2021).", "The isomer shift is against CaSnO₃ or SnO₂, from the density at the nucleus by a straight line that is fitted to the measured shifts of 27 sites. How well it ranks similar crystals hasn't been tested.", "Spin–orbit coupling is left out, which can move the gradients at and beside Sn. In our tests it moved some heavy elements' by next to nothing, and Bi's in Bi₂Se₃ by over half."], "structure": {"cell": {"a": 6.771, "c": 14.008}, "sites": [["Sr", "4c", 0, 0, 0], ["Ru", "4a", 0, 0, 0.25], ["Sn", "16l", 0.1584, 0.6584, 0.1652]], "relaxed_in": "r²SCAN", "starting_structure": "a guess, made by putting other elements into another crystal's structure, and relaxing or resizing it with learned potentials"}, "values": {"sites": {"Sn": {"isomer_shift_mm_per_s": 2.21, "quadrupole_splitting_mm_per_s": -1.28, "Vzz_1e21_V_per_m2": 14.8, "asymmetry": 0.48, "Vzz_axis": "at 83° to its shortest bond (to Ru)"}}}, "ground_state": {"method": "r²SCAN", "program": "dft", "energy_above_hull_meV_per_atom": 81, "magnetic_order": "none"}, "notes_on_the_results": {"notes": ["By Löwdin's projections, Sn's valence shell holds 1.45 s and 2.56 p electrons, of which the p orbital along the axis of Vzz holds 0.75 electrons, and the two across it 0.91 each on average. These counts move charge from anions to cations, so they compare only between sites with like neighbours, and to about 0.03 electron. In our tests an imbalance of under 0.2 electron followed the gradient poorly. In a few test crystals an s electron was worth about +3.6 mm/s of shift, and a p electron −0.4."]}, "run_times": {"this_property": ["r²SCAN single point with electric field gradients (12 atoms, 600 k-points): 17 s on 16 vCPUs (Intel Xeon).", "r²SCAN single point with electric field gradients (12 atoms, 288 k-points): 20 s on 4 vCPUs (AMD EPYC).", "r²SCAN single point (12 atoms, 288 k-points): 29 s on 4 vCPUs (AMD EPYC).", "Together these used 7.8 vCPU-minutes."]}}